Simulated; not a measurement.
{"formula": "La2MgZn5", "space_group": "Cmcm", "property": "plasma frequency and Fermi velocity", "method": {"name": "r²SCAN", "program": "The DFT code and BoltzTraP2 26.3.1", "known_error": "In our tests on 28 metals, its plasma frequencies missed the measured ones by 13% in the median and were mostly too high, most of all in the magnets Fe and FeSn, at 1.7 and 2.6 times the measured."}, "notes": ["BoltzTraP2 interpolated the bands from 726 irreducible k-points. The sums over the Fermi surface are at 300 K, without spin–orbit coupling. The plasma frequency is Drude's, unscreened. All electrons are taken to have one mean free path λ, which isn't calculated. Correlations that make electrons heavier are left out."], "values": {"plasma_frequency_eV": 2.7, "rms_fermi_velocity_1e5_m_per_s": 3.1, "resistivity_times_mean_free_path_1e-16_ohm_m2": 22.4, "lowest_plasma_frequency_eV": 1.97, "highest_plasma_frequency_eV": 3.09, "resistivity_times_mean_free_path_along_best_axis_1e-16_ohm_m2": 17.9, "resistivity_times_mean_free_path_along_worst_axis_1e-16_ohm_m2": 36.1}, "structure": {"cell": {"a": 4.487, "b": 16.892, "c": 9.195}, "sites": [["La", "4a", 0, 0, 0], ["La", "4c", 0, 0.2077, 0.25], ["Mg", "4c", 0, 0.5583, 0.25], ["Zn", "4c", 0, 0.3981, 0.25], ["Zn", "8f", 0, 0.1842, 0.61], ["Zn", "8f", 0, 0.3463, 0.5117]], "relaxed_in": "r²SCAN", "starting_structure": "a calculated one from the Alexandria database"}, "ground_state": {"method": "r²SCAN", "program": "dft", "energy_above_hull_meV_per_atom": 82, "magnetic_order": "none"}, "notes_on_the_results": {"notes": ["The plasma frequency is 3.09 eV along a, 2.91 along c and 1.97 along b, with a root mean square of 2.70. On their own k-mesh, these sums have 0.63 states per eV and atom at the Fermi level.", "The resistivity times λ is 17.9 × 10⁻¹⁶ Ω m² along a, 19.9 along c and 36.1 along b, with a harmonic mean of 22.4."]}, "run_times": {"this_property": ["r²SCAN single point with band energies, 7 runs (16 atoms, 144 k-points): from 21 s (bands at 64 k-points) to 85 s (bands at 726 k-points) on 16 vCPUs (Intel Xeon), summing to 5.8 min.", "BoltzTraP2, band interpolation and Boltzmann transport, 4 runs (16 atoms, 10 bands): from 2 s (64 irreducible k-points) to 5 s (726 irreducible k-points) on 4 vCPUs (AMD EPYC), summing to 13 s.", "Together these used 94 vCPU-minutes."]}}